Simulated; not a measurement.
{"fragment": "CH3C(CH3)N", "formula": "C3H6N", "face": "Ni(111)", "about": "Part of a network of reactions for the thermal atomic layer deposition of Ni on itself. The slab was cut from the crystal at rev-vdW-DF2's lattice (a = 3.497 Å), and is 6.1 Å thick, with its lowest 50% of atoms held. It's a magnet in rev-vdW-DF2, with up to 0.7 μB on an atom, and the learned potentials that proposed its structures take no spin. In rev-vdW-DF2's tests of this slab with Cl, CO and an adatom, a finer k-mesh than the energies' moved an energy of adsorption by up to 0.01 eV (0.8%), a wider cell (where the site was the same) by 0.007 eV (0.4%), and more held layers by 0.01 eV (0.6%), where the percentages are of those energies' mean size. r²SCAN+rVV10 makes the clean slab a stronger magnet than rev-vdW-DF2 does (0.81 μB an atom against 0.65), and can stand apart on it: counted from CH₄ and H₂, it puts a C atom 0.48 eV higher, against at most 0.13 on the pure metals without spin.", "method": "Plane-wave PAW DFT. rev-vdW-DF2 made the structures and vibrations, from starts that learned potentials proposed, and r²SCAN+rVV10, optB88-vdW and RPBE are single points on those structures. optB88-vdW is close kin to rev-vdW-DF2, so their agreement shows little, and RPBE has no dispersion, so it binds large fragments too weakly. A star marks what is adsorbed. Each fragment is alone in its cell on a clean face, where a film that grows is crowded and rough. Energies are electronic, with no zero-point energy unless they say so. The slab is Ni64, with its lowest 32 atoms held, in a cell of 0.85 nm² by 22.5 Å, with a dipole correction. Its k-mesh is 2×2 shifted for structures and 3×3 shifted for energies, which are extrapolated from a Gaussian smearing of 0.2 eV. Each energy had a search for lower electronic states. rev-vdW-DF2's also tested for a magnet, and the other methods have spin only where it found one. Free molecules and solids were relaxed in rev-vdW-DF2 too, in cells and meshes of their own, and each method has one cutoff for them and the slab. Atoms count as bonded within 1.22 times the sum of their covalent radii plus 0.1 Å, and hollows of different stacking aren't told apart. Wavenumbers are with the slab held still, so by the reduced mass the stretch of a bond to one of its atoms is too low, by up to about half where that atom is much the lighter.", "search": "The learned potential PET-MAD relaxed 112 starts, which were made by docking it at random sites. It then tried 64 changes to the lowest. Another learned potential relaxed 144 more starts. DFT relaxed 5 of the proposed structures.", "known_errors": ["Against 9 binding energies of H, O and small molecules on Ru, Rh and Ir, derived from measurements, the mean absolute error was 0.33 eV (29% of the mean size) in rev-vdW-DF2, 0.49 (43%) in r²SCAN+rVV10, 0.33 (29%) in optB88-vdW and 0.29 (25%) in RPBE. In rev-vdW-DF2, all of them were too strong. RPBE's error is mostly that of NH₃ and two alkanes, which it binds too weakly or not at all. In rev-vdW-DF2, 7 differences between them of over 0.2 eV (0.61 on average) were 25% off, and 100% had the right sign. So rev-vdW-DF2 missed our pass mark (0.2 eV and 25%, with differences under 50% off and 85% right in sign). Trends between faces are barely tested. No measured case had a halogen, a precursor or a large ligand, or was on Mo or a compound.", "A random 75 early fragments were searched again, about three times as hard and from another seed. In rev-vdW-DF2 that found a state over 0.1 eV lower (3% of a mean formation energy) in 6 of them, by at most 0.8 eV. The larger ones among them had had about 50 to 65 starts on PET-MAD, where later ones have 112."], "formation_energy_eV": {"reaction": "3 CH4(g) + NH3(g) → CH3C(CH3)N* + 4.5 H2(g)", "rev-vdW-DF2": 1.75, "r²SCAN+rVV10": 1.97, "optB88-vdW": 1.69, "RPBE": 3.22, "range": "1.53 eV, 71% of their mean size (0.28 eV without RPBE)", "signs": "agree"}, "in_rev-vdW-DF2": {"bonded": "C to 1 Ni; N to 3 Ni", "bonds_to_the_slab_Å": {"C5–Ni(s)": [2.34], "N10–Ni(s)": [1.85, 1.86, 1.93]}, "own_bonds_Å": {"C1–C5": 1.5, "C5–C6": 1.5, "C5–N10": 1.33}, "bader_charge_e": -0.45, "bader_charges_e": {"C1": 0.02, "C5": 0.51, "C6": 0.02, "N10": -1.14}, "work_function_eV": {"clean": 5.33, "with_it": 4.31}, "d_band_centre_of_the_bonded_atoms_when_clean_eV": -1.46, "moment_of_the_cell_μB": {"clean": 41.45, "with_it": 40.63}, "largest_move_of_a_slab_atom_Å": 0.14, "wavenumbers_cm-1": "63 87 118 149 175 228 276 324 409 475 605 816 904 927 1027 1045 1197 1338 1342 1389 1395 1404 1416 1464 2905 2909 2970 2972 3007 3009", "poses_and_their_eV_above_it_on_the_structures_mesh": [["C to 1 Ni; N to 3 Ni", 0.0], ["N to 3 Ni", 0.09]], "structure_Å": "C1 0.00 0.00 3.06; H2 0.88 0.22 2.44; H3 0.05 0.61 3.98; H4 0.02 -1.06 3.36; C5 -1.28 0.31 2.32; C6 -2.55 0.00 3.06; H7 -2.59 0.61 3.98; H8 -3.43 0.24 2.45; H9 -2.58 -1.06 3.35; N10 -1.28 1.09 1.24; Ni(s) -1.28 -0.47 0.11; Ni(s) -2.56 1.76 0.08; Ni(s) -0.01 1.76 0.08"}, "run_times": ["a search for a fragment's poses with the learned potential PET-MAD (74 atoms): 416 s on 16 vCPUs (AMD EPYC).", "relaxations with a learned potential, and not DFT (74 atoms): 21 s on one shared H100.", "rev-vdW-DF2 relaxation of a slab, 6 runs (64 to 74 atoms): 78 to 378 s each on 16 vCPUs (AMD EPYC, Intel Xeon).", "rev-vdW-DF2 single point on a slab, with a search for lower electronic states, 4 runs (64 to 74 atoms): 145 to 212 s each on 16 vCPUs (AMD EPYC, Intel Xeon).", "r²SCAN+rVV10 single point on a slab, with a search for lower electronic states, 2 runs (64 to 74 atoms): 550 to 964 s each on 16 vCPUs (Intel Xeon).", "optB88-vdW single point on a slab, with a search for lower electronic states, 2 runs (64 to 74 atoms): 158 to 246 s each on 16 vCPUs (AMD EPYC, Intel Xeon).", "RPBE single point on a slab, with a search for lower electronic states, 2 runs (64 to 74 atoms): 156 to 316 s each on 16 vCPUs (AMD EPYC, Intel Xeon).", "rev-vdW-DF2 force constants of an adsorbate by finite differences in the DFT code, 2 runs (74 atoms): 571 to 573 s each on 16 vCPUs (AMD EPYC)."]}